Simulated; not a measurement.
{"fragment": "CH3O", "formula": "CH3O", "covered_by": "CO*, 10 in the cell, or 9.1 a nm²", "face": "Ir(211)", "about": "Part of a network of reactions for the thermal atomic layer deposition of Ir on itself. The slab was cut from the crystal at rev-vdW-DF2's lattice (a = 3.859 Å), and is 8.5 Å thick, with its lowest 50% of atoms held. It has (111) terraces three atoms wide, between (100) steps. In rev-vdW-DF2's tests of this slab with Cl, CO and an adatom, a finer k-mesh than the energies' moved an energy of adsorption by up to 0.008 eV (0.4%), a wider cell (where the site was the same) by 0.009 eV (0.5%), and more held layers by 0.02 eV (1.2%), where the percentages are of those energies' mean size.", "method": "Plane-wave PAW DFT in our DFT code. rev-vdW-DF2 made the structures and vibrations, from starts that learned potentials proposed, and r²SCAN+rVV10, optB88-vdW and RPBE are single points on those structures. optB88-vdW is close kin to rev-vdW-DF2, so their agreement shows little. RPBE has no dispersion, so it binds large fragments too weakly, to the slab and to each other. A star marks what is adsorbed. Energies are electronic, with no zero-point energy unless they say so. PET-MAD ran with D3 dispersion. The slab is Ir72, with its lowest 36 atoms held, in a cell of 1.09 nm² by 25 Å, with a dipole correction. Its k-mesh is 2×2 shifted for structures and 3×3 shifted for energies, which are extrapolated from a Gaussian smearing of 0.2 eV. Each energy had a search for lower electronic states. rev-vdW-DF2's also tested for a magnet, and the other methods have spin only where it found one. In a bond or a structure the slab's atoms are marked (s) and the layer's (l), and z is from the slab's highest atom under the layer alone. Atoms count as bonded within 1.22 times the sum of their covalent radii plus 0.1 Å, and hollows of different stacking aren't told apart. Wavenumbers are with the slab held still, so by the reduced mass the stretch of a bond to one of its atoms is too low, by up to about half where that atom is much the lighter. The layer is held still too, so the stretch of a heavy atom's bond to one of its light atoms can be several times too low. The layer's copies are spectators, and whatever the equation names is added to them. Every structure has that same count, which stay whole on the slab but are arranged anew, and its energy is taken against the layer alone, as its own search arranged it, which needn't be the lowest way. What is added can squeeze the spectators into the rest of a small cell, which can cost more than on a wide face at this coverage. Only a metal atom that is added, bare or in a complex, may bond to spectators, and not if one of its ligands is their like. Any other bond to one counts as another species, and so as another step. Whether such a layer would form, or last at a process's temperature, isn't tested here.", "the_layer_alone_in_rev-vdW-DF2": {"copies_by_their_bonds": {"C to 1 Ir": 10}}, "known_errors": ["Against 9 binding energies of H, O and small molecules on Ru, Rh and Ir, derived from measurements, the mean absolute error was 0.33 eV (29% of the mean size) in rev-vdW-DF2, 0.49 (43%) in r²SCAN+rVV10, 0.33 (29%) in optB88-vdW and 0.29 (25%) in RPBE. In rev-vdW-DF2, all of them were too strong. RPBE's error is mostly that of NH₃ and two alkanes, which it binds too weakly or not at all. In rev-vdW-DF2, 7 differences between them of over 0.2 eV (0.61 on average) were 25% off, and 100% had the right sign. So rev-vdW-DF2 missed our pass mark (0.2 eV and 25%, with differences under 50% off and 85% right in sign). Trends between faces are barely tested. No measured case had a halogen, a precursor or a large ligand, or was on Mo or a compound.", "That check is of clean faces. Among spectators only two values were checked, water's binding among O on Ru and CO's barrier to burning among O on Rh (with 0.44 of a layer, against the measured 0.5), and the mean absolute error was 0.18 eV (20% of the mean size) in rev-vdW-DF2, 0.33 (37%) in r²SCAN+rVV10, 0.18 (21%) in optB88-vdW and 0.27 (30%) in RPBE. These are too few for a pass.", "A lower arrangement may exist. A fragment that is no step's reactant has seldom had such a start.", "Of 161 random states and tops on covered faces, a search twice as long from another seed found one lower by over 0.1 eV for 29 (18%), by 1.12 eV at most, and only a higher one for 25. It found one for 1 of the 2 that had none.", "In 14 random cases with no spin in the narrower cells, VASP's r²SCAN+rVV10 gave the saddles' heights over their two ends within 0.008 eV of this program's on average (1.0% of their mean size), and 0.04 eV at worst."], "search": "The learned potential PET-MAD relaxed 68 starts, and then 32 changes to the lowest. Some were set aside, as it bonded to a spectator (4 starts); it broke up (3 starts). Another learned potential relaxed the lowest again. DFT relaxed 5 of the proposed structures.", "reaction": "CH4(g) + H2O(g) → CH3O* + 1.5 H2(g)", "its_energy_eV": {"covered": {"rev-vdW-DF2": 1.43, "r²SCAN+rVV10": 1.4, "optB88-vdW": 1.33, "RPBE": 2.72, "range": "1.39 eV, 81% of their mean size (0.10 eV without RPBE)", "signs": "agree"}, "clean": {"rev-vdW-DF2": 0.26, "r²SCAN+rVV10": 0.21, "optB88-vdW": 0.18, "RPBE": 0.98}}, "rise_from_the_clean_face_eV": {"rev-vdW-DF2": 1.18, "r²SCAN+rVV10": 1.19, "optB88-vdW": 1.15, "RPBE": 1.74, "range": "0.59 eV, 45% of their mean size (0.04 eV without RPBE)", "signs": "agree"}, "in_rev-vdW-DF2": {"bonded": "O to 2 Ir", "bonded_on_the_clean_face": "O to 2 Ir", "bonds_to_the_slab_Å": {"O5–Ir(s)": [2.09, 2.09]}, "own_bonds_Å": {"C1–H2": 1.09, "C1–H3": 1.1, "C1–H4": 1.1, "C1–O5": 1.44}, "bader_charge_e": -0.33, "bader_charges_e": {"C1": 0.44, "H2": 0.04, "H3": 0.06, "H4": 0.06, "O5": -0.93}, "work_function_eV": {"the_layer_alone": 6.43, "with_it": 6.04}, "wavenumbers_cm-1": "68 114 166 197 350 373 954 1106 1127 1406 1424 1425 2961 3034 3083", "to_the_nearest_spectators_Å": ["H2–O(l) 2.38", "H3–O(l) 2.54", "H4–O(l) 2.57"], "structure_Å": "C1 0.00 0.00 2.67; H2 0.62 0.84 2.33; H3 0.61 -0.71 3.25; H4 -0.83 0.37 3.29; O5 -0.58 -0.71 1.56; Ir(s) 0.48 -1.50 -0.06; Ir(s) -1.56 0.17 -0.06; O(l) 2.17 2.64 2.36; O(l) 2.32 -2.57 2.93; O(l) -2.96 1.76 2.93"}, "run_times": ["a search for a fragment's layers with the learned potential PET-MAD (116 atoms): 2,679 s on 16 vCPUs (AMD EPYC).", "anneals by molecular dynamics, and relaxations with a learned potential, and not DFT (92 atoms): 145 s on one shared H100.", "relaxations with a learned potential, and not DFT, 2 runs (92 to 97 atoms): 2 s each on one shared H100.", "rev-vdW-DF2 relaxation of a slab in our DFT code, 9 runs (92 to 97 atoms): 121 to 552 s each on 16 vCPUs (AMD EPYC, Intel Xeon).", "rev-vdW-DF2 single point on a slab in our DFT code, with a search for lower electronic states, 4 runs (92 to 97 atoms): 45 to 515 s each on 16 vCPUs (AMD EPYC, Intel Xeon).", "a search for a fragment's poses with the learned potential PET-MAD (77 atoms): 185 s on 16 vCPUs (Intel Xeon).", "a search for a fragment's poses among spectators with the learned potential PET-MAD (97 atoms): 521 s on 16 vCPUs (Intel Xeon).", "r²SCAN+rVV10 single point on a slab in our DFT code, with a search for lower electronic states, 2 runs (92 to 97 atoms): 204 to 243 s each on 16 vCPUs (AMD EPYC).", "optB88-vdW single point on a slab in our DFT code, with a search for lower electronic states, 2 runs (92 to 97 atoms): 72 to 197 s each on 16 vCPUs (AMD EPYC, Intel Xeon).", "RPBE single point on a slab in our DFT code, with a search for lower electronic states, 2 runs (92 to 97 atoms): 74 to 188 s each on 16 vCPUs (AMD EPYC, Intel Xeon).", "rev-vdW-DF2 force constants of an adsorbate by finite differences in our DFT code (97 atoms): 1,741 s on 16 vCPUs (Intel Xeon)."]}